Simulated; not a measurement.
{"formula": "La5Pb3P", "space_group": "P6_3/mcm", "property": "Bader charges", "method": {"name": "r²SCAN, with Bader's analysis of the density", "program": "our DFT code", "known_error": "In our tests on over 100 crystals, our DFT code's and VASP's mean charges of an element differed by 0.01 e in the median, and by about 0.3 e at most, in perchlorates, where our DFT code's match a calculation with all the electrons."}, "notes": ["Sites are numbered by element in the order of the structure's list, and are given only where an element's atoms differ by 0.05 e or more.", "A Bader charge is not an oxidation state: in a salt it's usually smaller, and in an alloy it also counts how the atoms share the space.", "Our own script averages the atoms' charges, and gives any maximum of the density on a bond between two like atoms of a non-metal or metalloid to those atoms.", "Electrons between the atoms, as in an electride, count as an atom's unless the density has a maximum there.", "The values leave out spin–orbit coupling."], "caution": "The crystal's structure or ground state is in some doubt; see the notes after the results.", "values": {"mean_charges_e": {"La": 1.42, "Pb": -1.79, "P": -1.71}, "charges_of_unlike_sites_e": {"La1": 1.3, "La2": 1.5}, "mean_basin_volumes_Å3": {"La": 26.0, "Pb": 45.9, "P": 28.5}}, "structure": {"cell": {"a": 9.646, "c": 7.359}, "sites": [["La", "4d", "1/3", "2/3", 0], ["La", "6g", 0.2368, 0, 0.25], ["Pb", "6g", 0.5979, 0, 0.25], ["P", "2b", 0, 0, 0]], "relaxed_in": "r²SCAN", "starting_structure": "a calculated one from the Materials Project"}, "ground_state": {"method": "r²SCAN", "program": "our DFT code", "energy_above_hull_meV_per_atom": 0, "magnetic_order": "none"}, "notes_on_the_results": {"notes": ["The remaining notes are on the crystal's structure and ground state.", "The ground state's bands, in r²SCAN, touch or overlap only slightly, and that functional can close a real gap.", "Spin–orbit coupling takes the ground state's density of states at the Fermi level from 0.16 to 0.19 per eV per atom."]}, "run_times": {"this_property": ["Our DFT code, r²SCAN single point with Bader charges (18 atoms, 175 k-points): 18 s on 16 vCPUs (AMD EPYC)."]}}